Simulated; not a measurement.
{"formula": "BiBrCl4", "space_group": "C2/c", "property": "band gap", "method": {"name": "HSE06, without phonons or spin–orbit coupling, but for the values that name the coupling", "program": "dft", "known_error": "In our tests on 56 compounds of Tl, Pb or Bi, HSE06 without spin–orbit coupling missed the measured gap by 0.5 eV on average, and was usually too wide."}, "notes": ["HSE06's band edges were sought on its k-mesh, at points where the ground state's bands lie at or near their edges, and where its own levels pointed to a narrower gap. So a place that symmetry doesn't fix is usually taken from those bands, and is only rough.", "The change that spin–orbit coupling makes to the gap is from HSE06 made self-consistent with it.", "In our tests on 16 gaps under 4 eV, HSE06 with the coupling was 0.2 eV narrower than measured on average, and it can be 1 eV narrower in an ionic crystal.", "Coordinates of k are in the reciprocal axes of the conventional cell."], "caution": "The crystal's structure or ground state is in some doubt; see the notes after the results.", "values": {"band_gap_eV": 3.54, "gap_type": "direct", "valence_top_at": "near k = (0.5, 0, 0)", "conduction_bottom_at": "near k = (0.5, 0, 0)", "least_direct_gap_eV": 3.54, "band_gap_with_spin_orbit_eV": 2.87, "least_direct_gap_with_spin_orbit_eV": 2.87}, "structure": {"cell": {"a": 5.958, "b": 19.377, "c": 6.662, "beta": 92.75}, "sites": [["Bi", "4e", 0, 0.0615, 0.25], ["Br", "4e", 0, 0.6639, 0.25], ["Cl", "8f", 0.2564, 0.036, 0.5958], ["Cl", "8f", 0.1887, 0.1616, 0.0045]], "relaxed_in": "r²SCAN+rVV10", "starting_structure": "a calculated one from the Alexandria database"}, "ground_state": {"method": "r²SCAN+rVV10", "program": "dft", "energy_above_hull_meV_per_atom": 56, "band_gap_eV": 2.7, "band_gap_with_spin_orbit_eV": 2.28, "magnetic_order": "none"}, "notes_on_the_results": {"notes": ["The valence bands are as high at the zone-boundary point k = (0.5, 0.5, 0), to within 0.01 eV.", "The conduction bands are as low at a point near k = (0.39, 0.03, 0.11), to within 0.01 eV.", "The remaining notes are on the crystal's structure and ground state.", "The crystal's relaxation moved far from the starting structure."]}, "run_times": {"this_property": ["HSE06 single point with band energies, 2 runs (12 atoms): 13 s (10 k-points, bands at 5 k-points) and 37 s (36 k-points, bands at 6 k-points) on 16 vCPUs (Intel Xeon).", "HSE06+SOC single point with band energies (12 atoms, 10 k-points, bands at 5 k-points): 1.8 min on 16 vCPUs (Intel Xeon).", "Together these used 42 vCPU-minutes."]}}